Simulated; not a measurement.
{"formula": "Ti5As3", "space_group": "Pnma", "property": "phonon-limited electrical resistivity", "method": {"name": "Harmonic phonons and their coupling to the electrons by linear response in PBEsol, without spin–orbit coupling, and then the Boltzmann equation, whose result our own script scales to the converged plasma energy", "program": "dft", "known_error": "In our tests on 16 compounds, which were without spin–orbit coupling, it gave 0.45 to 1.6 times the measured resistivities, and typically 0.75 times."}, "notes": ["The mesh of phonons stands for a supercell 12 Å wide. The electrons' smearing of 0.4 eV, with which the phonons were calculated, can hide a weak charge-density wave. For the sums over the Fermi surface, the phonons and their coupling were interpolated onto a much denser mesh.", "The resistivity that is given without an axis is the inverse of the conductivity's mean over directions, the mean free path is a mean too, and the plasma energy a root mean square.", "Spin fluctuations are left out, and if they are strong here they would add to the resistivity.", "In our tests on 19 superconductors, which were without spin–orbit coupling, λ in PBEsol missed the value inferred from experiment by a factor of 1.4 on average.", "It's in PBEsol since the DFT code's linear response in r²SCAN, as we've set it up, could have outlasted the time that we give a run."], "caution": "Some of these results are doubtful; see the notes after them.", "values": {"resistivity_300K_microohm_cm": 290, "resistivity_by_axis_300K_microohm_cm": {"a": 270, "b": 290, "c": 300}, "resistivity_rise_300K_percent_per_K": 0.37, "resistivity_77K_microohm_cm": 41, "resistivity_of_8nm_wire_along_best_of_three_axes_300K_microohm_cm": 310, "current_weighted_mean_free_path_300K_nm": 1.2, "drude_lifetime_300K_fs": 6.7, "electronic_thermal_conductivity_by_wiedemann_franz_300K_W_per_m_K": 2.6, "plasma_energy_eV": 1.6, "plasma_energy_by_axis_eV": {"a": 1.6, "b": 1.6, "c": 1.5}, "root_mean_square_fermi_speed_1e6_m_per_s": 0.15, "states_of_both_spins_at_fermi_level_per_eV_per_atom": 0.72, "electron_phonon_coupling_lambda": 0.61, "transport_electron_phonon_coupling": 0.6, "phonon_energy_below_which_half_of_the_transport_coupling_lies_meV": 18, "phonon_energy_below_which_half_of_the_resistivity_at_77K_lies_meV": 14}, "structure": {"cell": {"a": 9.805, "b": 7.736, "c": 6.737}, "sites": [["Ti", "4c", 0.0018, 0.25, 0.0297], ["Ti", "4c", 0.2311, 0.25, 0.3303], ["Ti", "4c", 0.2904, 0.25, 0.8417], ["Ti", "8d", 0.061, 0.052, 0.699], ["As", "4c", 0.4812, 0.25, 0.0837], ["As", "8d", 0.175, 0.5095, 0.0719]], "relaxed_in": "r²SCAN", "starting_structure": "a calculated one from the Materials Project"}, "ground_state": {"method": "r²SCAN", "program": "dft", "energy_above_hull_meV_per_atom": 24, "magnetic_order": "none"}, "notes_on_the_results": {"notes": ["The values aren't for the structure given, but for the one to which it relaxes again in PBEsol, where its volume is 2.6% smaller.", "In μΩ cm, the resistivity is 1207 times the transport coupling, λ_tr, over the square of the plasma energy in eV, times 0.95 for how fully 300 K excites the phonons, and times 1.07 for the rest: the current favours the states that scatter least, and the bands change within kT of the Fermi level. The rise with temperature and the value at 77 K are by Ziman's formula, which at 77 K lay 10 to 80% above the full Boltzmann equation in our tests.", "The mean free path is so short that a real crystal's resistivity would begin to saturate, below the value given. The wire is a square one along a, the best of three directions at right angles, whose walls scatter every electron diffusely. Wires in other directions may differ: in our two tests on cubic metals, they gave up to 7% more in NiAl, and about twice as much in ReO₃.", "The mean free path isn't scaled to the converged plasma energy, and its convergence with the mesh for the Fermi surface wasn't checked. With an eighth of the points on the mesh for the Fermi surface, the resistivity comes out within 1%, and the wire's differs by under 1%. The density of states on the mesh for the Fermi surface is 7% below the converged one, so λ is probably about as much too low. The figure that is given for the states at the Fermi level is the converged one, and not the mesh's. The phonons' own mesh wasn't refined. At q = (0, 0.5, 0), q = (0, 0.5, 0.5), q = (0.5, 0, 0), q = (0.5, 0, 0.5), q = (0.5, 0.5, 0) and q = (0.5, 0.5, 0.5) in the reciprocal axes of the cell that is given, where a distortion would double the primitive cell, the phonons are merely interpolated, so an instability there could be missed.", "The remaining notes are on the crystal's structure and ground state.", "Learned potentials relaxed some other structures of this formula and put them higher, and DFT didn't calculate them, so one may still be lower."]}, "run_times": {"this_property": ["PBEsol single point (32 atoms, 24 k-points): 34 s on 4 vCPUs (Intel Xeon).", "PBEsol single point (32 atoms, 180 k-points): 40 s on 16 vCPUs (Intel Xeon).", "PBEsol relaxation (32 atoms, 72 k-points, 6 steps): 84 s on 16 vCPUs (Intel Xeon).", "PBEsol DFPT electron–phonon coupling with its ground state, Boltzmann resistivity and Eliashberg equations (32 atoms, 108 k-points, 4-point q-mesh, 2,048-point fine k- and q-mesh): 5.9 h on 60 vCPUs (Intel Xeon).", "Together these used 352 vCPU-hours."]}}